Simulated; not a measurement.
{"formula": "Bi2Te3", "space_group": "R-3m", "property": "the optical frequencies, with the atoms that move in each", "method": {"name": "lattice dynamics at Γ, starting from the crystal as relaxed in r²SCAN+D3", "program": "our DFT code", "run_in": "r²SCAN+D3", "as_run": ["Our DFT code calculated the vibrations at Γ by perturbation theory in r²SCAN+D3, for the relaxed crystal."], "in_general": "The harmonic frequencies at the zone centre of the primitive cell are calculated in the ground state's own method and magnetic order, for a metal or an insulator. They leave out the longitudinal shift, anharmonicity and the rest of the zone, so they can't show that a crystal is stable. Against 15 or more crystals' measurements, r²SCAN's and HSE06's highest frequency was typically 2 or 3% off, more if soft. Our DFT code gives the force constants, or VASP the forces on displaced atoms, from which our own scripts take them. The scripts impose the crystal's symmetry and the acoustic sum rule, and find the modes."}, "notes": ["Our DFT code calculated the vibrations at Γ by perturbation theory in r²SCAN+D3, for the relaxed crystal."], "structure": {"cell": {"a": 4.392, "c": 31.475}, "sites": [["Bi", "6c", 0, 0, 0.3982], ["Te", "3a", 0, 0, 0], ["Te", "6c", 0, 0, 0.2142]], "relaxed_in": "r²SCAN+D3", "starting_structure": "a measured one from the Crystallography Open Database"}, "values": {"lowest_optical_vibration_at_Γ_in_cm⁻¹": 38, "highest_vibration_at_Γ_without_the_longitudinal_shift_in_cm⁻¹": 146}, "notes_on_the_results": {"notes": ["Optical vibrations at Γ in cm⁻¹, each with the element that has the largest share of its kinetic energy: 38 (×2, 72% Bi), 61 (54% Bi), 65 (×2, 56% Te), 103 (×2, 96% Te), 110 (×2, 72% Te), 110 (95% Te), 136 (57% Te), 146 (54% Te). In a polar crystal these are the transverse frequencies.", "Each element's frequency in cm⁻¹, if one of its atoms moved in every primitive cell, all in step, with the other atoms held, as a root mean square over sites and directions: Bi 75 and Te 94. The root mean square of all the frequencies at Γ, with the three acoustic ones as zero, is 87 cm⁻¹."]}, "run_times": {"this_calculation": ["Our DFT code, r²SCAN+D3 DFPT Γ-point phonons with their ground state, 2 runs (5 atoms): 6.8 min (338 k-points) and 34 min (968 k-points) on 16 vCPUs (Intel Xeon)."]}}